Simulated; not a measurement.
{"formula": "Ir2Zn3Ga", "space_group": "C2/c", "property": "orbital make-up of the electronic states", "method": {"name": "r²SCAN, with Löwdin's projections of the states", "program": "our DFT code", "known_error": "In our tests on 61 crystals, our DFT code and VASP agreed within 0.05 eV on a centre and 1 point on a share nine times in ten, but another choice of orbitals often changes a share by 10 to 60% of itself, and typically moves a centre by 0.1 eV, or by 0.3 for an early metal's d and 0.7 for a metal's p."}, "notes": ["Our DFT code projects the states on free atoms' orbitals, made orthogonal by Löwdin's method, and our own script averages over energy, so counts and shares are approximate.", "A shell's centre is the mean energy of the middle 80% of its filled states, over all its element's atoms, and its marks are the means around their 10% and 90% points. Its count includes its share of the bonds, so a formally empty shell has one too.", "In our tests against measurement (in arXiv:1505.05245 and arXiv:2007.11150), r²SCAN put the d states of Zn and Cd 1.6 to 3.2 eV too high.", "Energies are from the Fermi level, and states are counted down to −12 eV, or −17 for Zn 3d, Ga 4s and Ga 4p. A shell may have gaps between its marks, so its centre is a mean and needn't be a level. Weight in a distant band can pull a mark far out, and the centre too.", "Densities of states are of both spins, and are converged to about 5%, except beside narrow peaks and in dips. Those at the Fermi level are averaged over about 0.1 eV, so beside a steep edge they take in its tail.", "The rest of the states lies in shells that aren't named, such as most elements' outer s, or in no orbital, as between the atoms. Most metals' empty p shells aren't projected on, so their neighbours' counts and shares take in part of that weight.", "These states are calculated without spin–orbit coupling, which would split Ir 5d."], "structure": {"cell": {"a": 5.025, "b": 9.602, "c": 8.341, "beta": 103.42}, "sites": [["Ir", "8f", 0.1329, 0.1277, 0.0083], ["Zn", "4e", 0, 0.7198, 0.25], ["Zn", "8f", 0.1141, 0.3761, 0.463], ["Ga", "4e", 0, 0.0186, 0.25]], "relaxed_in": "r²SCAN", "starting_structure": "a calculated one from the Alexandria database"}, "values": {"filled_shells": {"Ir 5d": {"electrons_per_atom": 8.4, "centre_eV": -2.84, "lower_mark_eV": -5.6, "upper_mark_eV": -0.8}, "Zn 3d": {"electrons_per_atom": 10.0, "centre_eV": -7.28, "lower_mark_eV": -7.7, "upper_mark_eV": -6.6}, "Ga 4s": {"electrons_per_atom": 1.4, "centre_eV": -6.86, "lower_mark_eV": -9.3, "upper_mark_eV": -2.4}, "Ga 4p": {"electrons_per_atom": 2.5, "centre_eV": -3.92, "lower_mark_eV": -7.4, "upper_mark_eV": -0.8}}, "states_at_the_fermi_level_per_eV_per_atom": 0.37, "mean_states_per_eV_per_atom_in_ranges_from_the_fermi_level": {"−1.5 to 0 eV": 0.46, "−0.3 to 0 eV": 0.44, "0 to 0.3 eV": 0.33, "0 to 1.5 eV": 0.32}, "shares_at_the_fermi_level_percent": {"Ir 5d": 52, "Ga 4p": 15, "Ga 4s": 3, "Zn 3d": 2, "the rest": 29}, "states_at_the_fermi_level_per_eV_per_atom_of_its_element": {"Ir 5d": 0.58, "Zn 3d": 0.014, "Ga 4s": 0.068, "Ga 4p": 0.33}}, "ground_state": {"method": "r²SCAN", "program": "our DFT code", "energy_above_hull_meV_per_atom": 100, "magnetic_order": "none"}, "notes_on_the_results": {"notes": ["Within 1.5 eV of the Fermi level the density of states, per eV and atom and averaged over about 0.1 eV, is highest (0.68) at −0.55 eV. It stays above half of that from −0.97 to +0.03 eV. Within 1.5 eV of the Fermi level it is lowest (0.26) at −1.15 eV."]}, "run_times": {"this_property": ["Our DFT code, r²SCAN single point with density of states (12 atoms, 320 k-points, 1,800-point k-mesh for the density of states): 54 s on 16 vCPUs (AMD EPYC)."]}}